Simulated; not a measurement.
{"formula": "MgPd14Sb", "space_group": "P4/mmm", "property": "Mössbauer parameters", "of": {"nucleus": "121Sb"}, "method": {"name": "r²SCAN", "program": "dft", "known_error": "In our tests its isomer shifts missed 16 measured ones by 0.5 mm/s on average, and its quadrupole couplings missed 83 measured ones of various elements, three of them Sb's, by 10% in the median."}, "notes": ["The parameters are for atoms at rest. Velocities are for the γ ray of 37.13 keV. The coupling is eQVzz, for the ground level's tabulated quadrupole moment Q of −543 mb (Stone, IAEA, INDC(NDS)-0833, 2021).", "The isomer shift is against InSb, from the density at the nucleus by a straight line that is fitted to the measured shifts of 16 sites. In our tests that line put InSb itself at +0.47 mm/s, and not at zero. How well it ranks similar crystals hasn't been tested.", "Spin–orbit coupling is left out, which can move the gradients at and beside Sb. In our tests it moved some heavy elements' by next to nothing, and Bi's in Bi₂Se₃ by over half."], "structure": {"cell": {"a": 5.603, "c": 7.775}, "sites": [["Mg", "1a", 0, 0, 0], ["Pd", "1b", 0, 0, 0.5], ["Pd", "1d", 0.5, 0.5, 0.5], ["Pd", "2e", 0, 0.5, 0.5], ["Pd", "2f", 0, 0.5, 0], ["Pd", "8r", 0.2496, 0.2496, 0.2495], ["Sb", "1c", 0.5, 0.5, 0]], "relaxed_in": "r²SCAN", "starting_structure": "a calculated one from the Alexandria database"}, "values": {"sites": {"Sb": {"isomer_shift_mm_per_s": 1.94, "quadrupole_coupling_mm_per_s": 1.43, "Vzz_1e21_V_per_m2": -3.27, "asymmetry": 0, "Vzz_axis": "along c"}}}, "ground_state": {"method": "r²SCAN", "program": "dft", "energy_above_hull_meV_per_atom": 13, "magnetic_order": "none"}, "notes_on_the_results": {"notes": ["By Löwdin's projections, Sb's valence shell holds 1.52 s and 3.14 p electrons, of which the p orbital along the axis of Vzz holds 1.05 electrons, and the two across it 1.04 each on average. These counts move charge from anions to cations, so they compare only between sites with like neighbours, and to about 0.03 electron. In our tests an imbalance of under 0.2 electron followed the gradient poorly. In a few test crystals an s electron was worth about −19 mm/s of shift, and a p electron +1."]}, "run_times": {"this_property": ["r²SCAN single point with electric field gradients (16 atoms, 768 k-points): 20 s on 16 vCPUs (AMD EPYC).", "r²SCAN single point with electric field gradients (16 atoms, 392 k-points): 56 s on 4 vCPUs (Intel Xeon).", "r²SCAN single point (16 atoms, 864 k-points): 31 s on 16 vCPUs (AMD EPYC).", "Together these used 17 vCPU-minutes."]}}